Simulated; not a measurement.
{"formula": "AlSb", "crystal": "AlSb", "space_group": "F-43m", "property": "how much a point defect lowers the lattice thermal conductivity", "of": {"defect": "B on Al's site", "site": "4a (0, 0, 0)", "charge": 0, "unpaired_electrons": 0, "guest's_distance_from_that_site_in_r²SCAN_Å": 0.01, "masses_amu": {"B": 10.8, "Al": 27.0}, "1e20_per_cm3_as_percent_of_the_atoms": 0.3}, "series": ["Defects on Al's site in AlSb, at a charge of 0, as scatterers of heat", "B on Al's site in AlSb, at each charge, as a scatterer of heat", "B on Al's site in different crystals, at a charge of 0, as a scatterer of heat"], "method": {"programs": "VASP 6.6.1 for the forces, phono3py 4.13 for three-phonon scattering and the Boltzmann equation, FourPhonon 1.3 for four-phonon scattering, and our own scripts for the sum over the three lowest branches, isotope scattering (by Tamura's formula), relaxations, force constants and T-matrix", "steps": ["The defect's spin and starting structure were taken from a separate search of ours in VASP, among several structures. By that search's energies in r²SCAN+rVV10, set against HSE06's band edges, this is its stable charge for Fermi levels from 0 to 1.76 eV above the valence-band top, in a gap of 1.76 eV.", "It was relaxed in r²SCAN in supercells of 64 and 216 sites, and from r²SCAN's structure in HSE06 and in PBEsol in 64, each at that method's own lattice constants. Since one k-point can distort a defect in the small supercell, r²SCAN relaxed it there with 4 symmetric ones, and the force that one alone then leaves was taken out of the other two methods' relaxations. Its distances and stretching constants are given for the large supercell in r²SCAN, and for the small one in the other two.", "In each of those, force constants were calculated for the guest and its first neighbours, and for any far-moved or spin-bearing atoms and their neighbours, by moves of ±0.02 Å, with symmetry used for equivalent atoms. In r²SCAN's small supercell that was done for the nearest 17 atoms, out to about the second neighbours, and every method takes the outer ones' part from there. HSE06 and PBEsol take the change from the small supercell to the large one from r²SCAN. Further out, to about 12 Å, the change in the force constants comes from the defect's strain and the pure crystal's third-order constants.", "Each phonon's rate of scattering is the T-matrix's, which holds to all orders for one defect in an endless crystal (after Mingo and others, 2010). It's averaged over the defect's orientations, multiplied by the concentration, and added to the phonon's other rates. A rate that is given for a frequency is a weighted mean over the phonons within about 12% of it, each scaled to it as the fourth power (or within about 20% and as the square, for the pure crystal's). So near a sharp resonance it can be far from the rate at that very frequency. Mass and bonds interfere, so their separate parts don't add up to the whole. A resonance here is a frequency at which one scattering channel's phase shift rises through an odd multiple of π/2, where that channel scatters as strongly as it can. It may be sharp or very broad, and is counted only if the shift goes on by at least 0.1π before it falls back. The shifts are found with the crystal's spectrum smoothed over about 0.2% of its highest frequency, so a resonance that needs a sharper feature of that spectrum, such as a flat band's edge, isn't counted. In 200 tests on coarser grids of frequencies and wavevectors, 96% gave the same result within 3%. In the others the lowest resonance moved by up to 60%, or was found on only one grid.", "The pure crystal was relaxed in each method, at 0 K and with no thermal expansion. HSE06's was relaxed in r²SCAN with the hybrid's change in the forces and stress added, as found in a supercell of 64 atoms.", "Its harmonic force constants come from moving each atom by ±0.02 Å, in r²SCAN in a supercell of 216 atoms. HSE06's and PBEsol's are those, plus the method's own difference from r²SCAN in 64 atoms. Each supercell has one k-point, away from Γ, and a cutoff of 420 eV. The dipoles' long-range part has VASP's Born charges in PBEsol, and the electronic permittivity in r²SCAN from our DFT code. It's multiplied by 1.05 in HSE06 and 0.91 in PBEsol, as fitted to their distant force constants.", "Its third- and fourth-order constants were fitted to the forces in small, randomly shaken supercells, in r²SCAN and in PBEsol. HSE06 has no fit of its own. It takes r²SCAN's, with the third order multiplied by 1.04, the ratio of the two methods' cubic forces in one shaken supercell.", "The conductivity is the lattice's alone, with three-phonon, four-phonon and natural isotope scattering, and is a mean over directions unless one is named. Relaxation times were summed over a mesh of 29,791 wavevectors, except in the three lowest branches, which our own script summed over 6,000 distinct ones that crowd towards Γ. There the three- and four-phonon rates are interpolated, with the three-phonon ones near Γ calculated on meshes two and four times as fine. For longer waves than were calculated, both are taken to fall as the square of the frequency. What the full solution of the Boltzmann equation adds to the relaxation times' result was taken from a mesh of 9,261 wavevectors, and the tunnelling between branches was added."], "known_error": "This method missed our pass mark against measurements at 300 K. For 11 impurities that give few free carriers, r²SCAN's added thermal resistivity is typically off by a factor of 1.6, either way, where the mark was 1.5. The worst three are off by 2.5 to 3, and the conductivity itself typically by 22%. Of 21 pairs of their samples that differ clearly, 15 are in the right order. A twelfth impurity gave no result. The change in the force constants is cut off beyond the nearest atoms, in every method alike. Against r²SCAN's own forces for a frozen sound wave, on ten dopants, that put the bonds' part of the scattering off by about 10% in the middle of the acoustic band, and by a typical factor of 1.5 (2.7 at worst) at the lowest frequencies tested, either way. Against published calculations of 12 defects, r²SCAN's added resistivity is within 40% for nine. For three shallow dopants it's about two to four times smaller than theirs, which we haven't explained."}, "results": {"r²SCAN": {"mean_conductivity_at_300_K_W_per_m_K": {"pure": 62.6, "1e17 per cm³": 62.5, "1e18 per cm³": 61.6, "1e19 per cm³": 54.8, "1e20 per cm³": 35.0, "1e21 per cm³": 16.1}, "defects_per_cm3_that_lower_it_by": {"a tenth": 7.5e+18, "half": 1.5e+20}, "with_1e20_defects_per_cm3": {"fall_at_300_K_percent": 44, "added_thermal_resistivity_at_300_K_m_K_per_kW": 13, "conductivity_at_300_K_with_part_of_the_scattering_W_per_m_K": {"the change of mass alone": 59.0, "the change of the bonds alone": 35.8}, "other_conductivities_W_per_m_K": {"at 200 K": {"pure": 104, "with_defects": 50.2}, "at 400 K": {"pure": 42.9, "with_defects": 26.9}, "at 600 K": {"pure": 25.1, "with_defects": 18.3}, "with boundaries that limit free paths to 20 nm, at 300 K": {"pure": 6.33, "with_defects": 4.76}, "with boundaries that limit free paths to 100 nm, at 300 K": {"pure": 17.9, "with_defects": 10.7}, "with boundaries that limit free paths to 1000 nm, at 300 K": {"pure": 42.6, "with_defects": 22.0}}, "below_which_half_of_the_heat_is_carried_by_relaxation_times_at_300_K": {"frequency_THz": {"pure": 1.9}, "free_path_nm": {"pure": 350}}, "mean_scattering_rates_of_phonons_at_300_K_per_ns": {"0.5 THz": {"by_the_defects": 0.02, "by_their_mass_alone": 0.0012, "by_their_bonds_alone": 0.019, "in_the_pure_crystal": 1.5}, "1 THz": {"by_the_defects": 0.45, "by_their_mass_alone": 0.023, "by_their_bonds_alone": 0.41, "in_the_pure_crystal": 2.8}, "1.5 THz": {"by_the_defects": 5.9, "by_their_mass_alone": 0.21, "by_their_bonds_alone": 5.4, "in_the_pure_crystal": 8.6}, "2 THz": {"by_the_defects": 31, "by_their_mass_alone": 1.1, "by_their_bonds_alone": 30, "in_the_pure_crystal": 19}, "3 THz": {"by_the_defects": 84, "by_their_mass_alone": 1.8, "by_their_bonds_alone": 83, "in_the_pure_crystal": 14}}}, "lowest_resonance": {"frequency_THz": 3.1}, "the_guest's_neighbours": [{"to": "4 Sb", "distance_Å": 2.38, "stretching_constant_eV_per_Å2": 4.1}], "Al's_neighbours_in_the_pure_crystal": [{"to": "4 Sb", "distance_Å": 2.68, "stretching_constant_eV_per_Å2": 5.0}], "principal_stiffnesses_against_moving_that_atom_alone_eV_per_Å2": {"B": [8.1, 8.1, 8.1], "Al in the pure crystal": [8.2, 8.2, 8.2]}}, "PBEsol": {"mean_conductivity_at_300_K_W_per_m_K": {"pure": 40.7, "1e17 per cm³": 40.7, "1e18 per cm³": 40.4, "1e19 per cm³": 38.0, "1e20 per cm³": 27.6, "1e21 per cm³": 13.1}, "defects_per_cm3_that_lower_it_by": {"a tenth": 1.7e+19, "half": 2.9e+20}, "with_1e20_defects_per_cm3": {"fall_at_300_K_percent": 32, "added_thermal_resistivity_at_300_K_m_K_per_kW": 12, "conductivity_at_300_K_with_part_of_the_scattering_W_per_m_K": {"the change of mass alone": 39.5, "the change of the bonds alone": 28.2}, "other_conductivities_W_per_m_K": {"at 200 K": {"pure": 68.7, "with_defects": 40.8}, "at 400 K": {"pure": 28.0, "with_defects": 20.7}, "at 600 K": {"pure": 16.6, "with_defects": 13.6}, "with boundaries that limit free paths to 20 nm, at 300 K": {"pure": 5.02, "with_defects": 3.84}, "with boundaries that limit free paths to 100 nm, at 300 K": {"pure": 12.2, "with_defects": 7.97}, "with boundaries that limit free paths to 1000 nm, at 300 K": {"pure": 25.9, "with_defects": 16.2}}, "below_which_half_of_the_heat_is_carried_by_relaxation_times_at_300_K": {"frequency_THz": {"pure": 1.3}, "free_path_nm": {"pure": 400}}, "mean_scattering_rates_of_phonons_at_300_K_per_ns": {"0.5 THz": {"by_the_defects": 0.033, "by_their_mass_alone": 0.0015, "by_their_bonds_alone": 0.031, "in_the_pure_crystal": 1.7}, "1 THz": {"by_the_defects": 0.83, "by_their_mass_alone": 0.031, "by_their_bonds_alone": 0.76, "in_the_pure_crystal": 3.1}, "1.5 THz": {"by_the_defects": 16, "by_their_mass_alone": 0.41, "by_their_bonds_alone": 15, "in_the_pure_crystal": 17}, "2 THz": {"by_the_defects": 67, "by_their_mass_alone": 1.7, "by_their_bonds_alone": 66, "in_the_pure_crystal": 35}, "3 THz": {"by_the_defects": 72, "by_their_mass_alone": 0.95, "by_their_bonds_alone": 65, "in_the_pure_crystal": 35}}}, "lowest_resonance": {"frequency_THz": 2.9}, "the_guest's_neighbours": [{"to": "4 Sb", "distance_Å": 2.36, "stretching_constant_eV_per_Å2": 4.3}], "Al's_neighbours_in_the_pure_crystal": [{"to": "4 Sb", "distance_Å": 2.67, "stretching_constant_eV_per_Å2": 5.0}], "principal_stiffnesses_against_moving_that_atom_alone_eV_per_Å2": {"B": [8.5, 8.5, 8.5], "Al in the pure crystal": [7.9, 7.9, 7.9]}}}, "structure": {"host": {"cell_in_Å": {"r²SCAN": {"a": 6.184}, "PBEsol": {"a": 6.169}}, "sites_in_r²SCAN": [["Al", "4a", 0.0, 0.0, 0.0], ["Sb", "4c", 0.25, 0.25, 0.25]], "starting_structure": "a measured one from the Crystallography Open Database"}, "the_guest's_place_in_r²SCAN_as_fractions_of_the_cell": [0.0, 0.001, 0.0], "nearby_atoms_in_r²SCAN_in_Å_from_the_guest_with_x_along_a_and_y_in_the_plane_of_a_and_b": [["B", 0.0, 0.0, 0.0], ["Sb", 1.37, 1.37, 1.38], ["Sb", -1.37, -1.37, 1.37], ["Sb", -1.38, 1.37, -1.37], ["Sb", 1.37, -1.37, -1.37], ["Al", 3.03, 3.02, -0.01], ["Al", -3.02, -3.03, -0.01], ["Al", -3.03, -0.01, -3.03], ["Al", 0.01, 3.02, -3.03], ["Al", 3.03, -0.01, 3.03], ["Al", 0.01, -3.03, 3.03], ["Al", 3.02, -3.03, 0.01], ["Al", -0.01, -3.03, -3.02], ["Al", 3.03, 0.0, -3.03], ["Al", -3.03, 3.02, 0.01], ["Al", -3.03, 0.0, 3.03], ["Al", -0.01, 3.02, 3.03]]}, "notes": {"on all the methods": ["These values are for this defect alone, spread at random, with no clusters or precipitates. The higher concentrations may be far more than the crystal can dissolve.", "Spin–orbit coupling is left out.", "In r²SCAN, the added resistivity at 1e20 per cm³ changes by 0.71% without the finest mesh of wavevectors, by relaxation times, and by 2.4% if the second neighbours' own force constants come from the strain alone.", "The pure crystal's own force constants and scattering rates were calculated once beforehand, in 218 core-hours, which the runs below leave out."], "on PBEsol": ["Left free, it lost some of the symmetry of r²SCAN's structure in the small supercell, but gained only 2 meV by that. The single k-point lacks that symmetry too and is the likely cause, so it was relaxed again with the symmetry held, and that is the structure used."]}, "run_times": ["r²SCAN relaxation in VASP, 3 runs (64 to 216 atoms): 665 to 2,137 s each on 32 vCPUs (AMD EPYC).", "r²SCAN relaxation in VASP (64 atoms): 87 s on 16 vCPUs (AMD EPYC).", "r²SCAN force constants in VASP (64 atoms): 707 s on 16 vCPUs (AMD EPYC).", "the change in the force constants, and the supercell's stability, 4 runs: 1 to 3 s each on 4 vCPUs (AMD EPYC, Intel Xeon).", "r²SCAN force constants in VASP, 2 runs (216 atoms): 1,501 to 1,574 s each on 32 vCPUs (AMD EPYC).", "the T-matrix, and the Boltzmann equation in phono3py, 3 runs: 257 to 296 s each on 16 vCPUs (AMD EPYC, Intel Xeon).", "the scattering's phase shifts, for any resonances, 3 runs: 79 to 85 s each on 16 vCPUs (AMD EPYC, Intel Xeon).", "HSE06 relaxation in VASP (64 atoms): 508 s on 16 vCPUs (AMD EPYC).", "HSE06 force constants in VASP (64 atoms): 1,779 s on 16 vCPUs (AMD EPYC).", "PBEsol relaxation in VASP, 2 runs (64 atoms): 87 to 181 s each on 16 vCPUs (Intel Xeon).", "PBEsol force constants in VASP (64 atoms): 180 s on 16 vCPUs (AMD EPYC)."]}